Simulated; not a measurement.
{"formula": "C25H27N3O4", "space_group": "P1", "property": "band gap", "method": {"name": "HSE06, without phonons or spin–orbit coupling, but for the values that name the coupling", "program": "dft", "known_error": ""}, "notes": ["Coordinates of k are in the reciprocal axes of the conventional cell."], "values": {"band_gap_eV": 3.14, "gap_type": "direct", "valence_top_at": "zone-boundary point k = (0.5, 0, −0.5)", "conduction_bottom_at": "zone-boundary point k = (0.5, 0, −0.5)", "least_direct_gap_eV": 3.14, "band_gap_with_spin_orbit_eV": 3.14}, "structure": {"cell": {"a": 5.416, "b": 9.976, "c": 10.288, "alpha": 97.84, "beta": 100.97, "gamma": 89.32}, "sites": [["C", "1a", 0, 0, 0], ["C", "1a", -0.0058, 0.2642, 0.7664], ["C", "1a", 0.0046, 0.0361, 0.1502], ["C", "1a", 0.0135, 0.5194, 0.1194], ["C", "1a", 0.066, 0.1534, 0.8315], ["C", "1a", 0.0838, 0.6793, 0.973], ["C", "1a", 0.1318, 0.219, 0.3443], ["C", "1a", 0.1497, 0.5625, 0.0304], ["C", "1a", 0.1338, 0.9291, 0.4997], ["C", "1a", 0.174, 0.1522, 0.222], ["C", "1a", 0.18, 0.6777, 0.511], ["C", "1a", 0.2902, 0.3235, 0.4152], ["C", "1a", 0.3053, 0.8076, 0.4936], ["C", "1a", 0.3778, 0.1942, 0.1724], ["C", "1a", 0.4061, 0.7908, 0.3643], ["C", "1a", 0.4944, 0.364, 0.3648], ["C", "1a", 0.5364, 0.2989, 0.2429], ["C", "1a", 0.529, 0.8508, 0.7251], ["C", "1a", 0.6554, 0.2926, 0.8882], ["C", "1a", 0.745, 0.7123, 0.0945], ["C", "1a", 0.7859, 0.3348, 0.797], ["C", "1a", 0.8061, 0.8831, 0.9441], ["C", "1a", 0.81, 0.5946, 0.1507], ["C", "1a", 0.8803, 0.7554, 0.0051], ["C", "1a", 0.9293, 0.1185, 0.9247], ["H", "1a", -0.016, 0.9166, 0.4111], ["H", "1a", 0.0608, 0.9455, 0.1971], ["H", "1a", 0.0287, 0.6492, 0.4253], ["H", "1a", 0.0669, 0.4283, 0.1638], ["H", "1a", 0.0469, 0.9394, 0.5875], ["H", "1a", 0.0958, 0.2972, 0.6951], ["H", "1a", 0.1019, 0.6879, 0.6017], ["H", "1a", 0.1837, 0.9641, 0.9816], ["H", "1a", 0.1915, 0.7109, 0.9032], ["H", "1a", 0.2259, 0.0931, 0.8118], ["H", "1a", 0.2512, 0.3751, 0.5089], ["H", "1a", 0.2395, 0.0215, 0.4993], ["H", "1a", 0.3103, 0.5057, 0.0061], ["H", "1a", 0.2539, 0.7609, 0.2794], ["H", "1a", 0.3171, 0.597, 0.5153], ["H", "1a", 0.4184, 0.1462, 0.0779], ["H", "1a", 0.492, 0.8854, 0.351], ["H", "1a", 0.4916, 0.347, 0.9116], ["H", "1a", 0.548, 0.7122, 0.3666], ["H", "1a", 0.6187, 0.4453, 0.4204], ["H", "1a", 0.5851, 0.7703, 0.1189], ["H", "1a", 0.626, 0.9167, 0.969], ["H", "1a", 0.6945, 0.3277, 0.2016], ["H", "1a", 0.6996, 0.5616, 0.2183], ["H", "1a", 0.8127, 0.0574, 0.1654], ["H", "1a", 0.9136, 0.843, 0.7535], ["H", "1a", 0.9717, 0.1891, 0.3836], ["O", "1a", 0.3366, 0.8619, 0.7723], ["O", "1a", 0.516, 0.5124, 0.7643], ["O", "1a", 0.5382, 0.8329, 0.5949], ["O", "1a", 0.8311, 0.4942, 0.6609], ["N", "1a", 0.7054, 0.4558, 0.7364], ["N", "1a", 0.7254, 0.1864, 0.9504], ["N", "1a", 0.7645, 0.8599, 0.7995]], "relaxed_in": "r²SCAN+rVV10", "starting_structure": "a measured one from the Crystallography Open Database"}, "ground_state": {"method": "r²SCAN+rVV10", "program": "dft", "energy_above_hull_meV_per_atom": 216, "band_gap_eV": 2.33, "magnetic_order": "none"}, "notes_on_the_results": {"notes": ["The valence bands are as high at the zone-boundary point k = (0.5, 0, 0), to within 0.01 eV.", "Spin–orbit coupling doesn't change the gap in r²SCAN on this structure, and so is taken not to change HSE06's."]}, "run_times": {"this_property": ["HSE06 single point with band energies (59 atoms, 20 k-points, bands at 8 k-points): 27 s on 32 vCPUs (AMD EPYC).", "r²SCAN single point, 2 runs (59 atoms): 18 s (20 k-points) and 27 s (72 k-points) on 16 vCPUs (Intel Xeon).", "r²SCAN single point with band energies, 2 runs (59 atoms, 20 k-points): 27 s (bands at 45 k-points) and 75 s (bands at 107 k-points) on 16 vCPUs (Intel Xeon).", "r²SCAN+SOC single point with band energies (59 atoms, 20 k-points, with a search for the band edges over many further k-points): 2.9 min on 16 vCPUs (Intel Xeon).", "Together these used 1.7 vCPU-hours.", "Of these, the runs added for a study of the band edges with spin–orbit coupling (methods run: r²SCAN, r²SCAN+SOC) used 86 vCPU-minutes.", "A calculation may also rest on runs that weren't added for it."]}}